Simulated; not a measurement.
{"title": "A matched pair for the selective deposition of Ru: RuO₄, with triazole as the inhibitor, on Ru(0001) and on SiOCH", "precursor": "RuO₄ [ruthenium tetroxide]", "inhibitor": "triazole [1,2,4-triazole]", "series": ["Selective deposition: RuO₄ [ruthenium tetroxide], after each inhibitor, on two surfaces. The first is bare Ru(0001), and the second is methylated amorphous SiO₂ (a model of SiOCH), with 2.8 Si–CH₃ and 1.4 OH per nm²"], "method": "Plane-wave PAW DFT, on periodic slabs. Learned potentials quenched any glass and proposed the poses and paths, and r²SCAN+rVV10 refined the lowest, so it gives the structures, bond lengths and charges. The other functionals' energies are single points on those structures, with hybrids only where the slab has a gap. A lower pose or path may exist, and only a few sorts of first reaction were searched. On a layer those were up to three sorts at what is left of the surface, and one attack on the inhibitor.", "known_errors": "Such calculations failed our test of whether they predict a measured selectivity. A kinetic rule, which we fixed beforehand, turned their energies into a call of growth on one surface, on the other, or with no selectivity. It was right for 22 of 50 published cases (44%), where always saying “no selectivity” is right for 25. Of the 25 selective cases it got 6 and had 3 backwards, and it called 9 of the other 25 selective. Where all the functionals agreed it was right for 19 of 38. On 24 further cases it got 11, as does that same guess. This tests the slabs, the energies and that rule together, and says nothing of any one energy's accuracy. The simpler comparisons of rates that are given here weren't tested themselves, and neither they nor the methods' agreement should be read as a forecast of whether or where a film grows. Each surface is one small, ideal patch, which is taken to stay as it is. A rate is that of the most reactive site that was found, however scarce, so a face with few such sites can seem as reactive as one with many. Steps, grain boundaries, dirt, later reactions, the precursor's decomposition in the gas and the growth of nuclei are left out, so a ratio of first steps' rates isn't a film's selectivity. This method's transition states missed our check against measurements: r²SCAN+rVV10 put 18 of 19, mostly of small molecules on silicon and metals, lower against the gas than experiments do, and was off by 0.38 eV on average (76% of their mean size, or 3.7 decades in a rate at 250 °C), and rev-vdW-DF2 by 0.30 eV (59%). A second check judged r²SCAN+rVV10's mean errors by pass marks that we fixed beforehand. Its measurements are mostly of small molecules, and its desorptions mostly of weakly bound ones, near 200 K. The 55 free-energy barriers to desorption from metals were 22% off, mostly too high, which passes, but is no better than guessing one value for all (rev-vdW-DF2 was 30% off, mostly too low, and misses). Without Au and Ag r²SCAN+rVV10's error is 32%, which would miss. The 31 on bare oxides and graphite were 18% off, which passes (rev-vdW-DF2 was 29% off, and misses). The 20 prefactors of desorption were 1.5 decades off, mostly too high, which only just passes, but is no better than guessing one value for all. The 16 free-energy barriers to a first reaction on metals were 26% off, mostly too low, which misses (rev-vdW-DF2 was 26% off, mostly too low, and misses). The 14 free-energy barriers to a layer's decomposition on metals were 51% off, mostly too high, which misses, and is no better than guessing one value for all (rev-vdW-DF2 was 50% off, and misses). The worst was four times too high, in a perfect layer that left its fragments no free site, and 3 more layers gave no value. The 10 chances that a precursor reacts at a collision were 4.2 decades off, too high in 8, which misses, and is no better than guessing one value for all (rev-vdW-DF2 was 4.0 decades off, too high in 8, and misses). About half of those references are our estimates from the dose that saturates a face, whereas the calculation is for its best site. The 12 chances that H₂ or CH₄ reacts at a collision with a metal were 1.6 decades off, too high in 12, which passes (rev-vdW-DF2 was 1.0 decades off, too high in 10, and passes). The 43 full layers' densities were 27% off, which misses. On metals the outcome was right for 42 of 43 molecules that react on heating, and 18 of 27 that leave whole, which misses. Another 5 of its slowest cases hadn't ended. No rate was checked for a precursor of Mo, Ru or Hf, on a native oxide, or for any precursor on a layer. The SiOCH slab may not be in its lowest form. ", "definitions": "Energies are electronic ones, in eV, with no zero-point term. A binding energy, a top and a reaction energy count from the surface and the molecule apart, and are negative where they lie lower. A reaction's top is its highest saddle, or what stands in for one, and its products may lie higher still. Its barrier is that top above the whole molecule's bound state, as it's given. No barrier was searched between that state and the gas or a path's start, so the desorption barrier is taken as the binding's size. A reaction's values are those of the site where its path was followed, and its product may lie lower at another. A table of the fastest reaction's rates takes each method's own fastest at each temperature. But on a layer each reaction's way in from the gas was followed too, and gives the top where it's the harder step. A star marks what is bound to the surface, and ·H a molecule or ligand that has taken up a hydrogen.", "rates": {"about": "Rates are by transition-state theory, from each named method's energies on r²SCAN+rVV10's structures, with a value for each temperature. The spread is the range of the methods' logarithms. rev-vdW-DF2 and optB88-vdW are close kin, so their agreement shows little. Gases are ideal, with their translation, rigid rotation, symmetry number and spin. Calculated vibrations are r²SCAN+rVV10's harmonic ones, of the whole molecule and of the surface's light atoms that it engages. A small imaginary one counts as real, and any under 50 cm⁻¹ is raised to that. Vibrations from the clean face are r²SCAN+rVV10's harmonic ones for the same sort of state without the inhibitor, so they leave out any entropy that crowding takes. Estimated vibrations come from a rule of ours, which turns a gas's rigid motions into soft vibrations and is fitted to calculated ones, so their prefactors are only typical ones. On 919 calculated states, most of them outside that fit, it misses the free energy's thermal part by 12% on average (about 13-fold in a rate at 280 °C), and by far more with bulky ligands, so it's shifted to match a like calculated state where there is one. Every site is taken to cover 0.2 nm², to match the calculated one, to ignore its neighbours and to trap each molecule that strikes it while it's empty. Desorption follows from that by detailed balance. “At once” marks a constant over kT/h, about 10¹³ s⁻¹, where this theory fails and no spread is given. A reaction's rate is how fast an unreacted site is converted for good, if that were its only reaction. A product can fall back until its by-product leaves, or until a further step uses it up, which is assumed to take a second. Only the time that a site spends unreacted is counted, so a rate can exceed that step's. A reaction with no barrier, whose product lies below the bound molecule, is taken straight from the gas, with no wait as that molecule, so its rate is an upper limit. An H atom that splits off an arriving molecule on a metal is assumed not to return. The rate includes the wait for a molecule, so it can't exceed the collisions, and methods that all reach that limit may still differ on the barrier. Tunnelling, other conformers and a weakly bound molecule's free gliding are left out, so the spread isn't the whole error. These are single steps on an ideal face, and not rates of growth.", "celsius": [150, 250, 350], "pressures_Pa": {"precursor": 10, "inhibitor": 100}}, "surfaces": {"Ru(0001)": {"is": "bare Ru(0001)", "work_function_eV": {"r²SCAN+rVV10": 5.15}}, "SiOCH": {"is": "methylated amorphous SiO₂ (a model of SiOCH), with 2.8 Si–CH₃ and 1.4 OH per nm²", "note": "This is one patch of 1.5 nm² of one glass, whose sites differ from each other and from other patches'. It has strained small rings, and hollows about 5 Å deep. Its methyls are all on top, where a real low-k film also has them inside, and often pores.", "slab's_band_edges_from_the_vacuum_eV": {"r²SCAN+rVV10": {"highest_filled": -7.73, "lowest_empty": -1.43}, "HSE06-D3(BJ)": {"highest_filled": -8.57, "lowest_empty": -1.24}}}}, "precursor_on_the_clean_surfaces": {"Ru(0001)": {"cell": "1.01 nm², 64 atoms before the gas, 3×3 k-points and 540 eV", "doubts": ["Some of these results are doubtful; see the notes after them."], "whole_molecule": {"held_by": "9 bonds between its O and the face's Ru and 1 bond between its Ru and the face's Ru", "shortest_distances_Å": {"its O to the face's Ru": 2.13, "its Ru to the face's Ru": 2.78}, "its_most_stretched_bond": "Ru–O, by 17%", "bader_charge_of_the_bound_molecule_e": -1.9, "binding_energy_eV": {"r²SCAN+rVV10": -4.76, "rev-vdW-DF2": -4.09, "optB88-vdW": -4.15, "spread": "0.67 eV (14%)"}, "vibrations": "calculated", "desorption": {"log10_prefactor_per_second_at_250_C": 16.8, "log10_rate_constant_per_second": {"r²SCAN+rVV10": [-39.2, -28.5, -21.2], "rev-vdW-DF2": [-31.1, -21.9, -15.7], "optB88-vdW": [-31.9, -22.5, -16.2], "spread": [8.1, 6.6, 5.5]}}}, "fastest_reaction_by_r²SCAN+rVV10_at_250_C": {"equation": "RuO₄ → RuO₃* + O*", "doubts": ["Some of these results are doubtful; see the notes after them."], "sort": "scission of its Ru–O bond", "lengths_at_its_top_Å": {"Ru–O, parting": 2.31}, "bader_charge_of_the_gas's_atoms_at_its_end_e": -2.4, "reaction_energy_eV": {"r²SCAN+rVV10": -5.64, "rev-vdW-DF2": -4.83, "optB88-vdW": -4.86, "spread": "0.81 eV (14%)"}, "vibrations": "calculated", "notes_on_the_results": {"doubts": ["One of its bonds parts where no saddle was located, so its saddle is that of another stage.", "Its reaction energy is that of a lower form of the product, to which no way was calculated."]}}, "notes_on_the_results": {"doubts": ["The search for poses also met a reacted state (RuO₄ → RuO₂* + O* + O*) at about -6.7 eV in r²SCAN+rVV10, below the bound molecule and every product on the surface that is given. No path to it is given, so the molecule may be held more firmly than these values and rates suggest.", "One of its paths starts from a minimum at about -5.3 eV in r²SCAN+rVV10, which lies below the bound molecule but wasn't counted as whole. A molecule that settles there is held more firmly, and may face higher barriers, than is given."]}}, "SiOCH": {"doubts": ["Some of these results are doubtful; see the notes after them."], "whole_molecule": {"held_by": "1 hydrogen bond between its O and the face's H", "shortest_distances_Å": {"its O to the face's H": 2.04}, "bader_charge_of_the_bound_molecule_e": -0.03, "binding_energy_eV": {"r²SCAN+rVV10": -0.6, "rev-vdW-DF2": -0.48, "optB88-vdW": -0.69, "HSE06-D3(BJ)": -0.7, "ωB97M-V": -0.58, "spread": "0.22 eV (37%)"}, "vibrations": "calculated", "desorption": {"log10_prefactor_per_second_at_250_C": 15.4, "log10_rate_constant_per_second": {"r²SCAN+rVV10": [9.5, 10.7, 11.4], "rev-vdW-DF2": [11.0, 11.9, 12.5], "optB88-vdW": [8.5, 9.8, 10.7], "HSE06-D3(BJ)": [8.4, 9.8, 10.6], "ωB97M-V": [9.8, 10.9, 11.6], "spread": [2.6, 2.1, 1.9]}}}, "fastest_reaction_by_r²SCAN+rVV10_at_250_C": {"equation": "C–H* + RuO₄ → C–(RuO₄·H)*", "doubts": ["Some of these results are doubtful; see the notes after them."], "sort": "addition of the face's C–H to two of its oxo ligands", "lengths_at_its_top_Å": {"C–H, parting": 1.49, "H–O, forming": 1.12, "O–C, forming": 2.27}, "bader_charge_of_the_gas's_atoms_at_its_end_e": -1.21, "reaction_energy_eV": {"r²SCAN+rVV10": -1.36, "rev-vdW-DF2": -1.07, "optB88-vdW": -1.23, "HSE06-D3(BJ)": -2.16, "ωB97M-V": -2.54, "spread": "1.47 eV (108%)"}, "vibrations": "calculated", "log10_prefactor_per_second_at_250_C": 11.5, "notes_on_the_results": {"doubts": ["Its reaction energy is that of a lower form of the product, to which no way was calculated."]}}, "other_reactions": [{"equation": "O–H* + RuO₄ → O–RuO₃(OH)*", "r²SCAN+rVV10": {"reaction_energy_eV": 0.54}, "notes_on_the_results": {"doubts": ["At 250 °C its product mostly falls back."]}}], "notes_on_the_results": {"doubts": ["The search for poses also met a reacted state at about -1.7 eV in r²SCAN+rVV10, below the bound molecule and every product on the surface that is given. No path to it is given, so the molecule may be held more firmly than these values and rates suggest."]}}}, "inhibitor_on_the_clean_surfaces": {"Ru(0001)": {"cell": "1.01 nm², 64 atoms before the gas, 3×3 k-points and 510 eV", "whole_molecule": {"held_by": "3 bonds between its N and the face's Ru and 2 bonds between its C and the face's Ru", "shortest_distances_Å": {"its N to the face's Ru": 2.12, "its C to the face's Ru": 2.28}, "its_most_stretched_bond": "N–N, by 8%", "bader_charge_of_the_bound_molecule_e": -0.53, "binding_energy_eV": {"r²SCAN+rVV10": -1.63, "rev-vdW-DF2": -1.29, "optB88-vdW": -1.17, "spread": "0.46 eV (28%)"}, "vibrations": "calculated", "desorption": {"log10_prefactor_per_second_at_250_C": 18.2, "log10_rate_constant_per_second": {"r²SCAN+rVV10": [-0.9, 2.8, 5.2], "rev-vdW-DF2": [3.0, 6.0, 7.9], "optB88-vdW": [4.6, 7.2, 8.9], "spread": [5.5, 4.4, 3.7]}}}, "fastest_reaction_by_r²SCAN+rVV10_at_250_C": {"equation": "triazole → C₂H₂N₃* + H*, by C–H scission", "doubts": ["Some of these results are doubtful; see the notes after them."], "sort": "scission of one of its C–H bonds", "lengths_at_its_top_Å": {"C–H, parting": 1.13}, "bader_charge_of_the_gas's_atoms_at_its_end_e": -0.71, "vibrations": "calculated", "log10_prefactor_per_second_at_250_C": 13.7, "notes_on_the_results": {"doubts": ["Its reaction energy is that of a lower form of the product, to which no way was calculated."]}}, "other_reactions": [{"equation": "triazole → C₂H₃N₃*, with its ring open", "doubts": ["Some of these results are doubtful; see the notes after them."], "notes_on_the_results": {"doubts": ["Its reaction energy is that of a lower form of the product, to which no way was calculated."]}}, {"equation": "triazole → C₂H₂N₃* + H*, by N–H scission"}]}, "SiOCH": {"whole_molecule": {"held_by": "1 hydrogen bond between its N and the face's H and 1 hydrogen bond between its H and the face's O", "shortest_distances_Å": {"its N to the face's H": 1.66, "its H to the face's O": 1.86}, "bader_charge_of_the_bound_molecule_e": 0.04, "binding_energy_eV": {"r²SCAN+rVV10": -0.99, "rev-vdW-DF2": -0.95, "optB88-vdW": -1.11, "HSE06-D3(BJ)": -1.04, "ωB97M-V": -0.99, "spread": "0.16 eV (16%)"}, "vibrations": "calculated", "desorption": {"log10_prefactor_per_second_at_250_C": 17.3, "log10_rate_constant_per_second": {"r²SCAN+rVV10": [6.6, 8.7, 10.0], "rev-vdW-DF2": [7.1, 9.0, 10.3], "optB88-vdW": [5.2, 7.5, 9.1], "HSE06-D3(BJ)": [6.0, 8.2, 9.6], "ωB97M-V": [6.7, 8.7, 10.1], "spread": [1.9, 1.5, 1.2]}}}, "fastest_reaction_by_r²SCAN+rVV10_at_250_C": {"equation": "OH* + triazole → C₂H₂N₃* + H₂O", "sort": "condensation of its N–H with the face's O–H group", "lengths_at_its_top_Å": {"N–H, parting": 1.89, "Si–O, parting": 2.54, "H–O, forming": 0.97, "Si–N, forming": 1.78}, "reaction_energy_with_the_by_product_in_the_gas_eV": {"r²SCAN+rVV10": 0.44, "rev-vdW-DF2": 0.41, "optB88-vdW": 0.35, "HSE06-D3(BJ)": 0.36, "ωB97M-V": 0.38, "spread": "0.09 eV (20%)"}, "desorption_barrier_of_the_by_product_eV": {"r²SCAN+rVV10": 0.21, "rev-vdW-DF2": 0.14, "optB88-vdW": 0.2, "HSE06-D3(BJ)": 0.15, "ωB97M-V": 0.18, "spread": "0.07 eV (33%)"}, "vibrations": "calculated", "log10_prefactor_per_second_at_250_C": 12.1}, "other_reactions": [{"equation": "triazole → C₂H₂N₃* + H*, by N–H scission, opening one of the face's Si–O bonds", "notes_on_the_results": {"doubts": ["At 250 °C its product mostly falls back."]}}]}}, "inhibitor_layers": {"Ru(0001)": {"form": "a layer of C₂H₃N₃ from triazole, held by N–Ru and C–Ru bonds (triazole → C₂H₃N₃*)", "molecules_in_the_cell": 6, "molecules_per_nm2": 3.8, "height_Å": 3.8, "bonds_to_the_face": {"N–Ru": {"for_each_molecule": 3.7, "mean_Å": 2.1}, "C–Ru": {"for_each_molecule": 0.2, "mean_Å": 2.34}}, "share_of_the_face_hidden_from_above": 0.89, "widest_opening_from_above_Å": 1.8, "widest_opening_with_one_missing_Å": 3.7, "energy_of_adding_the_first_eV": {"r²SCAN+rVV10": -3.58, "rev-vdW-DF2": -3.25, "optB88-vdW": -3.21, "spread": "0.37 eV (10%)"}}, "SiOCH": {"form": "a layer of C₂H₂N₃ from triazole, held by N–Si bonds, in place of some of the face's OH (triazole + OH* → C₂H₂N₃* + H₂O)", "doubts": ["Some of these results are doubtful; see the notes after them."], "molecules_in_the_cell": 1, "molecules_per_nm2": 0.7, "height_Å": 1.6, "bonds_to_the_face": {"N–Si": {"for_each_molecule": 1.0, "mean_Å": 1.75}}, "share_of_the_face_hidden_from_above": 0.14, "widest_opening_from_above_Å": 11.1, "face's_protons_left_in_the_cell": {"O–H": 1}, "energy_of_adding_the_first_eV": {"r²SCAN+rVV10": 0.35, "rev-vdW-DF2": 0.34, "optB88-vdW": 0.26, "HSE06-D3(BJ)": 0.29, "ωB97M-V": 0.29, "spread": "0.09 eV (26%)"}, "notes_on_the_results": {"doubts": ["By r²SCAN+rVV10 this form wouldn't be taken up in 100 s at 100 Pa and then stay for a second, between 100 and 300 °C, so the layer may not form.", "The layer that we call full hides 14% of the face, not counting the face's own groups, and has an opening 11.1 Å wide. Molecules in another form might fill that."]}}}, "precursor_on_a_full_layer": {"Ru(0001)": {"cell": "1.57 nm², with 148 atoms in the slab and its layer, 2×2 k-points and a cutoff of 540 eV", "not_searched": ["No further reaction was searched, since in the learned potential the precursor reacts freely with the face itself."], "whole_molecule": {"held_by": "bonding of its O to the face's Ru and hydrogen bonding of its O to an inhibitor's H", "shortest_distances_Å": {"its O to the face's Ru": 2.14}, "height_of_its_Ru_above_the_undisturbed_layer's_highest_heavy_atom_Å": 0.8, "bader_charge_of_the_bound_molecule_e": -1.37, "binding_energy_eV": {"r²SCAN+rVV10": -2.91, "rev-vdW-DF2": -2.24, "optB88-vdW": -2.46, "spread": "0.67 eV (23%)"}, "vibrations": "estimated", "desorption": {"log10_prefactor_per_second_at_250_C": 17.2, "log10_rate_constant_per_second": {"r²SCAN+rVV10": [-16.9, -10.3, -5.9], "rev-vdW-DF2": [-8.9, -3.9, -0.5], "optB88-vdW": [-11.6, -6.0, -2.3], "spread": [8.0, 6.4, 5.4]}}}, "fastest_reaction_by_r²SCAN+rVV10_at_250_C": {"equation": "RuO₄ → its products* (Ru–O parted)", "doubts": ["Some of these results are doubtful; see the notes after them."], "sort": "the reaction of a pose as DFT relaxed it", "reaction_energy_eV": {"r²SCAN+rVV10": -3.24, "rev-vdW-DF2": -2.5, "optB88-vdW": -2.72, "spread": "0.74 eV (23%)"}, "vibrations": "estimated", "notes_on_the_results": {"doubts": ["No barrier was found on the path to its product, so its rate is an upper limit.", "That nothing hinders its way from the gas is the learned potential's finding alone."]}}, "other_reactions": [{"equation": "RuO₄ → RuO₃* + O*", "doubts": ["Some of these results are doubtful; see the notes after them."], "r²SCAN+rVV10": {"reaction_energy_eV": -2.61}, "notes_on_the_results": {"doubts": ["It rises to its products, with no saddle.", "At 250 °C its product mostly falls back.", "Other bonds changed too, or an inhibitor was pushed up, and the energies include that."]}}]}, "SiOCH": "It wasn't calculated, since this layer isn't shown to stay at any of these temperatures, by any of the methods."}, "precursor_on_a_layer_with_one_molecule_missing": {"Ru(0001)": {"cell": "1.57 nm², with 140 atoms in the slab and its layer, 2×2 k-points and a cutoff of 540 eV", "not_searched": ["No further reaction was searched, since in the learned potential the precursor reacts freely with the face itself."], "whole_molecule": {"held_by": "bonding of its O to the face's Ru", "shortest_distances_Å": {"its O to the face's Ru": 1.98}, "height_of_its_Ru_above_the_undisturbed_layer's_highest_heavy_atom_Å": 0.4, "bader_charge_of_the_bound_molecule_e": -1.46, "binding_energy_eV": {"r²SCAN+rVV10": -4.02, "rev-vdW-DF2": -3.44, "optB88-vdW": -3.64, "spread": "0.58 eV (14%)"}, "vibrations": "estimated", "desorption": {"log10_prefactor_per_second_at_250_C": 17.7, "log10_rate_constant_per_second": {"r²SCAN+rVV10": [-30.0, -20.9, -14.7], "rev-vdW-DF2": [-23.0, -15.2, -9.9], "optB88-vdW": [-25.4, -17.2, -11.6], "spread": [7.0, 5.7, 4.8]}}}}, "SiOCH": "It wasn't calculated, since this layer isn't shown to stay at any of these temperatures, by any of the methods."}, "comparison": {"about": "These are calculated steps on ideal slabs, and no forecast of whether or where a film grows, even where the methods agree. A rule that we built on such steps called 22 of 50 published cases of selective deposition rightly (44%), where always saying “no selectivity” gets 25. What follows comes from the same states as the rates above. The precursor's uptake is how often an empty site gains it for at least a second. Where the bound molecule stays that long, every collision is assumed to count, less any that a calculated saddle before that state turns back. Otherwise it's the collisions times the chance of its likeliest reaction that leaves its central atom there. It has a range where a product can fall back or carry that atom off, or where the whole molecule, if it ignored its neighbours, would fill most sites but leaves within a second, as the further step that uses that state up takes a second or no time. Where r²SCAN+rVV10 has a by-product leave within that second, its calculated exit is the further step, and gives no range. By our own criterion the inhibitor stays where a lone molecule takes the layer's form within 100 s at 100 Pa, and then can't return to the gas within a second. A form that loses an H to a metal, or an acidic one to a bare metallic nitride's N or a metal's adsorbed O (whose hop to the metal is assumed), stays instead unless it's over 0.2 eV uphill in free energy, with that H adsorbed or gone as H₂ at 0.1 Pa, and always where we lack the H's energy. The layer is then taken to be complete, unless heat removes one of its molecules, or takes one over the top of a scission on a metal (other than a β hydrogen's), within a second, which may only thin it, and the precursor then has no rate. Nor has it where a form that wouldn't last crosses such a top, or loses one of two fragments other than H, sooner than it returns to the gas. Otherwise, where no form stays the surface is taken to be clean, though a few molecules may still break there, and where only another form does, whose layer wasn't calculated, the precursor has no rate. A layer is full by our own cut-off on what a further molecule gains, and a missing molecule's site is as it was before the inhibitor came. Further bonds, cross-links and reactions of a molecule's leftover ligands are left out, and only a few sorts of loss were searched. A form that has given off a by-product is assumed not to return, though on a hydroxylated oxide it might, by taking a neighbouring OH's proton.", "the_inhibitor's_fate": {"Ru(0001)": {"note": "These leave out its decomposition, which has no calculated rate.", "r²SCAN+rVV10": ["stays unless it decomposes", "stays unless it decomposes", "stays unless it decomposes"], "rev-vdW-DF2": ["stays unless it decomposes", "stays unless it decomposes", "stays unless it decomposes"], "optB88-vdW": ["stays unless it decomposes", "stays unless it decomposes", "stays unless it decomposes"]}, "SiOCH": {"r²SCAN+rVV10": ["reacts too slowly to stay", "reacts too slowly to stay", "reacts too slowly to stay"], "rev-vdW-DF2": ["reacts too slowly to stay", "reacts too slowly to stay", "reacts too slowly to stay"], "optB88-vdW": ["reacts too slowly to stay", "reacts too slowly to stay", "reacts too slowly to stay"], "HSE06-D3(BJ)": ["reacts too slowly to stay", "reacts too slowly to stay", "reacts too slowly to stay"], "ωB97M-V": ["reacts too slowly to stay", "reacts too slowly to stay", "reacts too slowly to stay"]}}, "log10_of_the_precursor's_uptake_on_Ru(0001)_over_that_on_SiOCH": {"without the inhibitor": {"r²SCAN+rVV10": [13.2, 11.5, 10.2], "rev-vdW-DF2": [13.8, 11.9, 10.6], "optB88-vdW": [12.0, 10.5, 9.5], "spread": [1.8, 1.4, 1.1]}}, "at_250_C": {"the inhibitor": "By r²SCAN+rVV10, on Ru(0001) the inhibitor stays unless it decomposes, and on SiOCH it reacts too slowly to stay. On Ru(0001) one more molecule would still lower the free energy, by about 0.5 eV, so a real layer may be denser, and may block better. On Ru(0001) no rate is given for the layer's loss by heat or H₂. On SiOCH the inhibitor would react in about 10^4.9 s, so a longer dose or a slightly lower barrier would leave some of it. The film's own surface is like Ru(0001), so in this model further doses of the inhibitor would fare on the film as they do there.", "without the inhibitor": "By r²SCAN+rVV10, on Ru(0001) the precursor binds by 4.8 eV and stays, and is assumed to be taken up at every collision, which is an upper limit, as any barrier on its way in is left out. On SiOCH the precursor is taken up by reacting (C–H* + RuO₄ → C–(RuO₄·H)*), at about 10^-7 s⁻¹. On SiOCH a reaction whose path wasn't found could be faster. Its calculated uptake is at least tenfold faster on Ru(0001) by all 3 methods."}}, "run_times": {"about": "Measured hours of all the calculations that this pair draws on, most of which other records share. A card is a GPU.", "programs": ["dft", "dft", "PET-MAD-S 1.6.0", "simple-dftd3 1.7"], "r²SCAN+rVV10": {"core_hours": 858.77}, "rev-vdW-DF2": {"core_hours": 124.57}, "optB88-vdW": {"core_hours": 121.6}, "HSE06-D3(BJ)": {"core_hours": 0.23, "card_hours": 0.1}, "ωB97M-V": {"core_hours": 0.49, "card_hours": 0.21}, "searches, and other runs": {"core_hours": 272.46, "card_hours": 0.24}}}